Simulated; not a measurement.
{"formula": "SrSiN2", "space_group": "Pna2_1", "property": "effective masses", "method": {"name": "r²SCAN without spin–orbit coupling or phonons, as the bare bands' conductivity masses, averaged over each edge's carriers at 300 K", "program": "The DFT code and BoltzTraP2 26.3.1", "known_error": "In our tests against HSE06 with spin–orbit coupling, r²SCAN's mean masses were 8% off for the electrons of 12 semiconductors and 13% off for the holes of nine, which were mostly too light."}, "notes": ["A carrier's mass is the harmonic mean over directions.", "The distance to the next band is the least at one k-point, among the states within 0.1 eV of the edge.", "The remaining notes are on the crystal's structure and ground state.", "The gap in r²SCAN is typically 20 to 30% too narrow, by our tests."], "values": {"electron_mass_mₑ": 2.9, "electron_masses_by_direction_mₑ": {"along b": 1.9, "along c": 3.7, "along a": 4.7}, "electron_density_of_states_mass_mₑ": 4.3, "effective_density_of_conduction_states_at_300_K_per_cm3": 2.3e+20, "conduction_bottom_at": "Γ", "distance_to_the_next_conduction_band_eV": 0.18, "hole_mass_mₑ": 1.5, "hole_masses_by_direction_mₑ": {"along c": 0.82, "along a": 2.2, "along b": 2.9}, "hole_density_of_states_mass_mₑ": 1.8, "effective_density_of_valence_states_at_300_K_per_cm3": 6.1e+19, "valence_top_at": "Γ", "distance_to_the_next_valence_band_eV": 0.1}, "structure": {"cell": {"a": 5.407, "b": 7.449, "c": 5.39}, "sites": [["Sr", "4a", 0.0815, 0.1176, 0], ["Si", "4a", 0.0522, 0.6266, 0.0177], ["N", "4a", 0.0031, 0.444, 0.8214], ["N", "4a", 0.1385, 0.1875, 0.4717]], "relaxed_in": "r²SCAN", "starting_structure": "a guess, made by putting other elements into another crystal's structure, and relaxing or resizing it with learned potentials"}, "ground_state": {"method": "r²SCAN", "program": "dft", "energy_above_hull_meV_per_atom": 68, "magnetic_order": "none"}, "notes_on_the_results": {"notes": ["The remaining notes are on the crystal's structure and ground state.", "The crystal lies 68 meV per atom above another structure of this formula, a measured one (COD 4343851) in space group P2_1/c."]}, "run_times": {"this_property": ["r²SCAN single point with band energies, 3 runs (16 atoms, 54 k-points): from 16 s (bands at 1 k-point) to 31 s (bands at 54 k-points) on 4 vCPUs (Intel Xeon), summing to 75 s.", "r²SCAN single point with band energies, 4 runs (16 atoms, 54 k-points): from 13 s (bands at 262 k-points) to 19 s (bands at 320 k-points) on 16 vCPUs (Intel Xeon), summing to 62 s.", "BoltzTraP2, band interpolation and Boltzmann transport (16 atoms, 7 bands, 590 irreducible k-points): 20 s on 4 vCPUs (Intel Xeon).", "Together these used 23 vCPU-minutes."]}}